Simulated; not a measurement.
{"formula": "AgBiF5", "space_group": "C2/c", "property": "magnetic ordering temperature, exchange couplings and magnons", "method": {"name": "r²SCAN fit to collinear orders' energies, with a classical Monte Carlo", "program": "The DFT code and UppASD 6.0.2", "known_error": "Our tests had too few crystals with such spins to give its error."}, "notes": ["The couplings are from the energies of collinear orders, with the relaxed crystal held. 15 runs were made, in cells of up to 28 atoms. The k-meshes have 36 to 75 points.", "The Curie–Weiss temperature is much rougher than an ordering temperature, and can have the wrong sign where couplings compete.", "With the same couplings, quantum spins S would have mean-field and Curie–Weiss temperatures (S + 1)/S times as large as these classical ones.", "The values leave out spin–orbit coupling.", "The remaining notes are on the crystal's structure and ground state.", "r²SCAN can choose the wrong magnetic order, or give one to a crystal that really has none."], "caution": "Some of these results are doubtful; see the notes after them.", "values": {"neel_temperature_K": null}, "structure": {"cell": {"a": 9.279, "b": 7.639, "c": 7.565, "beta": 112.9}, "sites": [["Ag", "4a", 0, 0, 0], ["Bi", "4e", 0, 0.4504, 0.25], ["F", "4e", 0, 0.1242, 0.25], ["F", "8f", 0.0058, 0.3352, 0.9488], ["F", "8f", 0.2413, 0.0309, 0.6298]], "relaxed_in": "r²SCAN", "starting_structure": "a calculated one from the Alexandria database"}, "ground_state": {"method": "r²SCAN", "program": "dft", "energy_above_hull_meV_per_atom": 58, "magnetic_order": "antiferromagnetic"}, "notes_on_the_results": {"notes": ["The fit is too poor for any of the figures below to be given as a value. Such a misfit comes from couplings of more than two spins, from orbitals that are filled differently in different orders, or from longer couplings than could be fitted.", "They are fitted to E = −Σ J e·e over pairs of unit vectors, so a positive J favours parallel spins. There are 6 couplings, out to 7.6 Å, which take in those of longer bonds. Of the couplings, 4 are too small to tell from none, and taken as none. The fit misses the energies by 6.8 meV per spin, where those energies span 70 meV per spin. The spins are Ag 0.9 μB, by the orders' net moments. Divalent silver is like divalent copper, for which KCuF₃ came out over four times too warm, and it has hardly been tested here.", "The chief couplings in meV, each with the first atom's number of such neighbours and how their spins lie: Ag–Ag −28.2 (2 at 3.78 Å, opposed), −7.0 (2 at 7.56 Å, parallel).", "All of one atom's couplings add up to: Ag +42.4 meV. In such a sum each counts as positive where it favours this order. In the model, parallel spins lie 56 meV per spin above this order, with the structure held.", "In the model this order is stable against every small turn, so no spiral, canting or other order lies lower.", "In a classical Monte Carlo (UppASD) it is disordered even at a twenty-fifth of the 164 K of mean field, so no ordering temperature or magnons are given. Its couplings of over a twentieth of the strongest join the spins only into chains. The Curie–Weiss temperature is −272 K.", "The remaining notes are on the crystal's structure and ground state.", "The ground state's band edges weren't searched for again with spin–orbit coupling, so its gap with that may be too wide.", "Without a U, the gap in r²SCAN of a compound with moments on an open d shell can be several times too narrow."]}, "run_times": {"this_property": ["r²SCAN single point, 14 runs (spin-polarised): from 10 s (14 atoms, 75 k-points) to 27 s (28 atoms, 48 k-points) on 16 vCPUs (AMD EPYC), summing to 4.5 min.", "r²SCAN single point (14 atoms, 75 k-points, spin-polarised): 61 s on 4 vCPUs (AMD EPYC).", "UppASD, classical Heisenberg Monte Carlo temperature scan with the model's ground state and spin waves (4 spins and 8 couplings per cell, supercells of some thousands of spins): 6 s on 16 vCPUs (AMD EPYC).", "Together these used 77 vCPU-minutes."]}}